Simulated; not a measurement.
{"formula": "NiFe5O8", "space_group": "R-3m", "property": "magnetic ground state among collinear orders", "method": {"name": "r²SCAN", "program": "dft", "known_error": "On oxides and halides that come out as metals without a U in our tests, it told rightly whether a magnet has a net moment or is an antiferromagnet in 25 of 44, and gave moments to 32 of 38 that have no magnetic order. Its competing phases and elements may have used any of our builds. Put on one zero, their energies agreed within 0.13 meV per atom in nine of ten, but about one magnetic run in fifty ended in another state."}, "notes": ["The moments are spins alone, and a site's is that within a sphere whose radius is about 0.4 of its atom's shortest bond.", "A label such as Fe1 counts that element's sites, in the structure's order.", "Without a U, r²SCAN can turn an insulating oxide or halide with moments into a metal.", "r²SCAN can give a metal moments that are too large, or that the real one lacks, and can choose the wrong order."], "caution": "Some of these results are doubtful; see the notes after them.", "values": {"magnetic_order": "ferrimagnetic", "kind_of_order_is_decided_in_this_method": true, "net_moment_μB_per_formula_unit": 6.0, "magnetisation_T": 0.48, "site_moments_μB": {"Ni": 1.57, "Fe1": -3.55, "Fe2": 3.68, "O1": 0.09, "O2": 0.06}, "spin_polarisation_at_fermi_level_percent": -100, "whole_band_gap_of_the_insulating_spin_eV": 1.55, "list_of_orders": [{"order": "the ground state's order (spins opposed in none of the Fe2–Ni pairs at 2.97 Å and all of the Fe1–Fe2 pairs at 3.48 Å)", "energy_meV_per_magnetic_atom": -253}, {"order": "spins opposed in all of the Fe2–Ni pairs at 2.97 Å and all of the Fe1–Fe2 pairs at 3.48 Å", "energy_meV_per_magnetic_atom": -205}, {"order": "spins opposed in half of the Fe2–Ni pairs at 2.97 Å and all of the Fe1–Fe2 pairs at 3.48 Å", "energy_meV_per_magnetic_atom": -180}, {"order": "Fe opposed to Ni (spins opposed in all of the Fe2–Ni pairs at 2.97 Å and none of the Fe1–Fe2 pairs at 3.48 Å)", "energy_meV_per_magnetic_atom": -37}, {"order": "parallel spins", "energy_meV_per_magnetic_atom": 0}]}, "structure": {"cell": {"a": 5.878, "c": 14.498}, "sites": [["Ni", "3a", 0, 0, 0], ["Fe", "6c", 0, 0, 0.3756], ["Fe", "9d", 0.5, 0, 0.5], ["O", "6c", 0, 0, 0.2462], ["O", "18h", 0.1599, 0.8401, 0.0864]], "relaxed_in": "r²SCAN", "starting_structure": "a calculated one from the Materials Project"}, "ground_state": {"method": "r²SCAN", "program": "dft", "energy_above_hull_meV_per_atom": 0}, "notes_on_the_results": {"notes": ["By their coarse meshes of k-points, the list's energies can be several meV off.", "The polarisation is averaged over about 0.1 eV, and is negative since it favours the minority spin.", "Spins are parallel out to 2.95 Å, and opposed in all of the Fe1–Ni pairs at 3.45 Å and in all of the Fe1–Fe2 pairs at 3.45 Å.", "This is the lowest state found from 16 collinear starts. The list's distances and energies, per Ni or Fe atom, are from rougher runs with fewer k-points, on the structure relaxed from parallel spins. With the two compared states relaxed and with the full k-points, this state lies 273 meV per Ni or Fe atom below parallel spins. The list leaves out further states, from −169 up.", "The ground state's Fermi level lies about 0.3 eV above a gap of about 0.7 eV, with 1 electron between them for every 14 atoms. It is a half-metal, with its gap in the majority spin."]}}